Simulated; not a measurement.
{"formula": "Sr2SnO4", "space_group": "Cmce", "property": "point defect", "of": {"defect": "interstitial H"}, "method": {"name": "r²SCAN supercell at one k-point, searched from several starting structures in PBEsol, corrected for its size, and set against HSE06's band edges", "program": "VASP 6.6.1, with our DFT code for the band edges and the permittivity, and pydefect 0.10.1 for the correction", "known_error": "Hydrogen's levels were 0.07 eV from measured ones on average in eight semiconductors, though in wide gaps it came out deep where a shallow state is also seen; formation energies were 0.5 eV off for Schottky and Frenkel pairs, nearly all in halides, and a like calculation of neutral oxygen vacancies was 0.8 eV off."}, "notes": ["Charges from +1 to −1 were calculated, in a supercell of 84 atoms whose images lie 11.6 Å apart. There, at one mean-value k-point, away from Γ, VASP relaxed twelve defect structures with PBEsol, and then, with r²SCAN, the best at each charge that the defect held. A relaxation stops, often at its first step in the second functional, once it is predicted to gain under 4 meV more in the first or 8 meV in the second, and that gain is counted. One that runs out of steps may have up to 50 meV left. The size correction (after Kumagai and Oba) uses a static permittivity of 11 to 28 by axis.", "Only its likeliest places were calculated, so a lower one may have been missed. Only the nearest neighbours are listed, so longer bonds may be left out. HSE06 often makes so wide a gap too narrow, by a few tenths of an eV or, in the widest, by over 2 eV, so levels may lie further from one edge or both than is given, and one just inside the true gap may be missed. The edges' error also passes into the formation energies of charged states, and of those with a shallow or localised carrier.", "The remaining notes are on the crystal's structure and ground state.", "The gap in r²SCAN is typically 20 to 30% too narrow, by our tests."], "caution": "Some of these results are doubtful; see the notes after them.", "values": {"host_band_gap_eV": 4.61, "stable_charges": [1, -1], "transition_levels": [{"charges": "+1/-1", "above_valence_band_eV": 3.66, "below_conduction_band_eV": 0.95}], "formation_energy_with_fermi_level_at_valence_band_top_eV": {"+1": -1.83, "-1": 5.49}, "formation_energy_with_fermi_level_in_mid_gap_eV": 0.47, "growth_for_these_energies": {"favours_the_defect": "most", "chemical_potentials_from_elements_at_0_K_eV": {"H": -0.71}, "in_equilibrium_with": ["H₂ gas at 1000 K and 1 bar"]}}, "structure": {"cell": {"a": 5.719, "b": 12.534, "c": 5.806}, "sites": [["Sr", "8f", 0, 0.1469, 0.4873], ["Sn", "4a", 0, 0, 0], ["O", "8e", 0.25, 0.4834, 0.25], ["O", "8f", 0, 0.1628, 0.0466]], "relaxed_in": "r²SCAN", "starting_structure": "a calculated one from the Materials Project"}, "ground_state": {"method": "r²SCAN", "program": "our DFT code", "energy_above_hull_meV_per_atom": 0, "magnetic_order": "none"}, "notes_on_the_results": {"notes": ["Aligned by the mean electrostatic potential, HSE06's valence-band top lies 0.77 eV below r²SCAN's, and its conduction-band bottom 0.15 eV above r²SCAN's, whose gap is 3.68 eV with the supercell's settings. These values leave out spin–orbit coupling, which hardly changes the ground state's gap. Unless it is said below, a deep level stays put while those edges move, so its depth changes by that edge's shift.", "The level (+1/−1) takes more than one electron at once (negative U), and there the charge 0 lies 0.63 eV higher with its electron self-trapped (and its self-interaction taken out).", "At a charge of +1, it has 1 O at 1.02 Å. At a charge of −1, it has 4 Sr at 2.34 Å and 4 O at 2.59 to 2.69 Å.", "These further numbers aren't settled. The distortion that traps the electron costs 1.79 eV, so that its light would peak at 2.49 eV.", "With the Fermi level at the valence-band top, the formation energy is 2.46 eV at a charge of 0. By these runs that charge is never stable.", "H₂ is taken as no richer than at 1000 K and 1 bar, and all else is at 0 K. Steam and hydrogen's other gaseous compounds are counted only as solids at 0 K, so in a crystal that hydrogen reduces easily the true formation energy is higher. With the Fermi level less than 1.83 eV above the valence-band top its energy is below zero, so it would form until it had pushed the Fermi level back.", "Another form of this crystal is 1 meV per atom lower, so this one may be unstable to a distortion that this supercell can't hold."]}, "run_times": {"this_property": ["Our DFT code, r²SCAN single point (14 atoms, 48 k-points): 7 s on 4 vCPUs (AMD EPYC).", "Our DFT code, HSE06 single point with band energies (14 atoms, 36 k-points, bands at 1 k-point): 25 s on 16 vCPUs (AMD EPYC).", "Our DFT code, r²SCAN single point with band energies (14 atoms, 90 k-points, bands at 4 k-points): 12 s on 4 vCPUs (AMD EPYC).", "Our DFT code, r²SCAN DFPT Γ-point phonons, permittivity and Born charges with their ground state (14 atoms, 48 k-points, further k-points of its own for the field's response): 28 s on 16 vCPUs (AMD EPYC).", "pydefect, finite-size charge corrections, 18 runs: 2 to 4 s each on 4 vCPUs, summing to 47 s.", "Its runs, timed or not, include those on the perfect crystal, and any on an element, but not those behind its hull of competing phases."]}}